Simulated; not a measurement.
{"material": "A free film of θ (C2/m) Al2O3 with (001) faces, 6 layers of cations thick, with its lattice free, bare", "series": ["A free film of θ (C2/m) Al2O3 with (001) faces, 6 layers of cations thick, bare. What changes is the strain."], "method": "Plane-wave PAW DFT in VASP 6.6.1, with static nuclei and a 600 eV cutoff, on a neutral periodic film of Al12O18 with 14 Å of vacuum and a dipole correction. It was cut from the crystal's r²SCAN+rVV10 structure (indexed on a cell of 11.771, 2.904 and 5.610 Å at 90.0°, 104.0° and 90.0°), with a face of 2.904 × 6.062 Å at 76.1°. Energies are on a 4×2 k-mesh that is shifted off Γ. Levels are on a 4×2 one with Γ, which can miss a band's edge, and so are HSE06's energies, as differences from r²SCAN+rVV10's. One-shot HSE06 is HSE06's energy and levels on r²SCAN+rVV10's orbitals, without self-consistency. There is no vibrational energy, substrate or electrode. It began as the film that was found at that lattice with the help of the learned potential PET-MAD, whose search is in its own record, and r²SCAN+rVV10 then relaxed its atoms and its face's cell, with steps from PET-MAD. Areas are those before that, and its bonds are compared with the crystal's with that strain undone. Every atom was free, with no symmetry. The other functionals' values are single points on that structure and on its crystal's. By our own marks, a film keeps its phase if at most a twentieth of its middle layers' bonds break, as few are new, and as vectors they lie within 0.35 Å of the crystal's on average. A bond that moves by over 1.2 Å counts as broken.", "known_errors": ["r²SCAN+rVV10's bare surface energies, as means over Wulff shapes, against 17 measured on oxides, nearly all by calorimetry on powders: 28% off on average (our mark is 25%), and 7 are too large in size; the changes between them are 79% off (mark 50%), and 37 of 49 go the right way. This missed our marks. The measurements disagree too: monoclinic ZrO2 has 3.45 J/m² by its heat of solution (Radha et al., 2009), and 1.93 by that of adsorbing water (Drazin and Castro, 2015).", "r²SCAN+rVV10's shifts of the outer atoms, against 18 from diffraction on TiO2, Al2O3, MgO and ZnO: 64% off on average (our mark is 40%), and 12 are too large in size; 16 of 18 have the right sign. This missed our marks.", "The crystals' ionisation energies in HSE06, one-shot or self-consistent, against 9 from photoemission on oxides and GaN: 7% off on average (our mark is 10%), and 3 are too large in size; the changes between them are 71% off (mark 50%), and 24 of 27 go the right way. This missed our marks.", "A search with twice the effort, from another seed, found a lower form, by over 0.02 J/m², in 0 of 40 bare films that keep their phase. The largest gain was 0.00 J/m², or 0% of their mean surface energy.", "The records give the forms so found, but a film with no such start may have missed as much.", "In PBEsol, Quantum ESPRESSO's energies for each area differ from VASP's by 1.1% on average, in 82 of our bare films.", "On average over the 27 of our bare Al2O3 films that had both, one-shot HSE06 differs from self-consistent HSE06 by 0.2% in the energy for each area, +0.06 eV (+0.8%) in the ionisation energy and -0.01 eV (-0.2%) in the gap."], "thickness_at_the_crystal's_density_nm": 1.63, "r²SCAN+rVV10_phase": "Of the 28 bonds that its middle has as cut, it has broken 0, and it has made 0 new. As vectors they lie 0.06 Å from the crystal's. The coordination there is 4.8. So it keeps its phase.", "energies": {"about": "The film's energy over that of its crystal, for the area of its two faces, so it's their mean.", "surface_energy_J_per_m2": {"r²SCAN+rVV10": 1.884, "r²SCAN": 1.665, "PBEsol": 1.617, "LDA": 1.836, "one-shot HSE06": 1.515, "HSE06": 1.512, "spread_as_percent_of_the_main_value": 20}, "the_compound's_usual_phase": "α (corundum, R-3c)", "the_film's_energy_over_that_phase's_crystal_meV_per_cation": {"r²SCAN+rVV10": 411.9, "r²SCAN": 350.5, "PBEsol": 382.2, "LDA": 454.1, "one-shot HSE06": 314.5, "HSE06": 313.6}, "its_own_crystal's_part_of_that_meV_per_cation": {"r²SCAN+rVV10": 76.9, "r²SCAN": 54.6, "PBEsol": 94.7, "LDA": 127.8, "one-shot HSE06": 45.1, "HSE06": 44.9}}, "r²SCAN+rVV10_stress": {"principal_strains_percent": [2.14, -1.78], "energy_gained_by_freeing_the_lattice_meV_per_cation": 14.2}, "levels_eV": {"the_top's_vacuum_over_the_bottom's": {"r²SCAN+rVV10": 0.0, "r²SCAN": 0.0, "PBEsol": 0.0, "LDA": 0.0, "HSE06": 0.0}, "about_the_edges": "Against the vacuum beside each face. The film's own edges are its last filled and first empty levels, wherever in the film they lie. The crystal's edges are those of the bulk, placed by the mean potential at the middle layers' cations, so they leave out surface states and confinement.", "the_film's_own_edges": {"r²SCAN+rVV10": {"top": {"ionisation_energy": 7.08, "electron_affinity": 3.27}, "bottom": {"ionisation_energy": 7.08, "electron_affinity": 3.27}, "gap": 3.81}, "one-shot HSE06": {"top": {"ionisation_energy": 7.93, "electron_affinity": 3.11}, "bottom": {"ionisation_energy": 7.93, "electron_affinity": 3.11}, "gap": 4.82}, "HSE06": {"top": {"ionisation_energy": 7.88, "electron_affinity": 3.03}, "bottom": {"ionisation_energy": 7.88, "electron_affinity": 3.03}, "gap": 4.85}}, "the_crystal's_edges": {"r²SCAN+rVV10": {"top": {"ionisation_energy": 8.65, "electron_affinity": 3.09}, "bottom": {"ionisation_energy": 8.65, "electron_affinity": 3.09}, "gap": 5.56}, "one-shot HSE06": {"top": {"ionisation_energy": 9.49, "electron_affinity": 2.92}, "bottom": {"ionisation_energy": 9.49, "electron_affinity": 2.92}, "gap": 6.57}, "HSE06": {"top": {"ionisation_energy": 9.45, "electron_affinity": 2.84}, "bottom": {"ionisation_energy": 9.45, "electron_affinity": 2.84}, "gap": 6.61}}}, "r²SCAN+rVV10_structure": {"about": "Coordinations are Hoppe's effective ones, with their weighted bond lengths. An anion's charge is Bader's, with its hydrogens'. A face's anions are those down to 1.2 Å under its outer layer of cations.", "space_group_within_0.05_A": "C2/m", "its_cut_leaves_two_like_faces": true, "the_crystal": {"coordination": 4.9, "bond_A": 1.85, "bader_charge_e": 2.5, "anions": ["4 O on 3 cations at 1.81 Å, -1.66 e", "2 O on 4 cations at 1.93 Å, -1.68 e"]}, "layers_of_cations_from_the_top": {"coordination": [3.9, 4.7, 4.8, 4.8, 4.7, 3.9], "bond_A": [1.776, 1.834, 1.853, 1.853, 1.834, 1.776], "bader_charge_e": [2.48, 2.5, 2.5, 2.5, 2.5, 2.48]}, "spacings_between_them_A": [2.82, 2.595, 2.826, 2.595, 2.82], "their_changes_from_the_crystal's_percent": [-0.6, -0.4, -0.4, -0.4, -0.6], "each_face's_anions_and_any_foreign_ones_inside": {"top": ["1 O on 2 cations at 1.70 Å, -1.61 e", "2 O on 3 cations at 1.79 Å, -1.67 e"], "bottom": ["1 O on 2 cations at 1.70 Å, -1.61 e", "2 O on 3 cations at 1.79 Å, -1.67 e"]}, "cell_A": [[2.966, 0.0, 0.0], [1.483, 5.781, 0.0], [0.0, 0.0, 29.3]], "fractional_positions": {"O": "0.9485 0.1026 0.7617; 0.6647 0.6701 0.7436; 0.3254 0.3489 0.7002; 0.0491 0.9014 0.6703; 0.7200 0.5596 0.6350; 0.4127 0.1742 0.6054; 0.0806 0.8386 0.5816; 0.7708 0.4580 0.5472; 0.4560 0.0876 0.5201; 0.1565 0.6868 0.4799; 0.8417 0.3163 0.4528; 0.5320 0.9358 0.4184; 0.1998 0.6001 0.3946; 0.8925 0.2147 0.3650; 0.5634 0.8730 0.3297; 0.2872 0.4255 0.2998; 0.9478 0.1043 0.2564; 0.6640 0.6718 0.2383", "Al": "0.8209 0.3577 0.7335; 0.0765 0.8466 0.7327; 0.2936 0.4124 0.6427; 0.5630 0.8735 0.6309; 0.9295 0.1406 0.5581; 0.1902 0.6192 0.5384; 0.4223 0.1551 0.4616; 0.6830 0.6337 0.4419; 0.0495 0.9008 0.3691; 0.3189 0.3620 0.3573; 0.5360 0.9278 0.2673; 0.7916 0.4166 0.2665"}}, "notes_on_the_results": {"doubts": ["It lies on another cut of the crystal than the one that breaks the fewest bonds, on which it ended higher or left its phase. Like films may lie on either cut, and a difference between them can be mainly due to that."]}, "run_times": ["a crystal's r²SCAN+rVV10 relaxation in VASP, with steps from PET-MAD (10 atoms): 394 s on 16 vCPUs (Intel Xeon).", "a search of the faces with the learned potential PET-MAD, 3 runs (30 atoms): 96 to 349 s each on 16 vCPUs (AMD EPYC, Intel Xeon).", "a film's r²SCAN+rVV10 relaxation in VASP, with steps from PET-MAD, 7 runs (30 atoms): 283 to 620 s each on 16 vCPUs (AMD EPYC, Intel Xeon).", "relaxations with the learned potential PET-MAD, 3 runs (30 atoms): 21 to 42 s each on 8 vCPUs (AMD EPYC, Intel Xeon).", "a film's single points in VASP, in r²SCAN+rVV10, r²SCAN, PBEsol and the LDA, with Bader's charges by critic2 (30 atoms): 272 s on 16 vCPUs (Intel Xeon).", "a film's one-shot HSE06 single point in VASP, after one in r²SCAN+rVV10 (30 atoms): 148 s on 16 vCPUs (Intel Xeon).", "a film's HSE06 single point in VASP, after one in r²SCAN+rVV10 (30 atoms): 403 s on 32 vCPUs (Intel Xeon).", "a crystal's single points in VASP, in r²SCAN+rVV10, r²SCAN, PBEsol and the LDA, with Bader's charges by critic2, 2 runs (10 atoms): 143 to 185 s each on 8 vCPUs (AMD EPYC).", "a crystal's one-shot HSE06 single point in VASP, after one in r²SCAN+rVV10, 3 runs (10 atoms): 70 to 212 s each on 8 vCPUs (AMD EPYC).", "a crystal's HSE06 single point in VASP, after one in r²SCAN+rVV10 (10 atoms): 370 s on 16 vCPUs (AMD EPYC).", "a crystal's single points in VASP, in r²SCAN+rVV10, r²SCAN, PBEsol and the LDA, with Bader's charges by critic2 (10 atoms): 132 s on 16 vCPUs (AMD EPYC).", "a crystal's HSE06 single point in VASP, after one in r²SCAN+rVV10, 2 runs (10 atoms): 512 to 780 s each on 32 vCPUs (AMD EPYC).", "a crystal's r²SCAN+rVV10 relaxation in VASP, with steps from PET-MAD (10 atoms): 409 s on 8 vCPUs (AMD EPYC)."]}